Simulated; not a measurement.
{"formula": "CaNiAsN", "space_group": "P4/nmm", "property": "electric field gradients and quadrupole couplings", "method": {"name": "r²SCAN", "program": "our DFT code", "known_error": "In our tests on 74 crystals, none a known magnet or with a U, 83 quadrupole couplings lay typically 10% from the measured ones, but small ones can be far off, and in four salts with nearly degenerate d orbitals Fe's Mössbauer splittings were mostly 1.6 to 3 times too large."}, "notes": ["The gradients are for atoms at rest. Vzz is the tensor's principal value of largest size. A coupling is the size of eQVzz/h, for the isotope's tabulated quadrupole moment Q (Stone, IAEA, INDC(NDS)-0833, 2021).", "The gradient at Ni is less sure than the known error says. In our repeats of gradients over 0.3 × 10²¹ V/m² that passed our other checks, our DFT code's and VASP's sizes differed by over a quarter at 17 of 48 sites of Ni and 12 of 44 of Ir, against 4% of all others.", "The gradients are those of the magnetic state, whose order, uneven filling of the orbitals or slight distortion can give a site a gradient or an asymmetry that the structure's symmetry forbids. Where it makes a site's atoms differ, the largest is given. An NQR line leaves out the hyperfine field of that order, which would split it."], "caution": "Some of these results are doubtful; see the notes after them.", "structure": {"origin_choice": 2, "cell": {"a": 3.684, "c": 8.697}, "sites": [["Ca", "2c", 0.25, 0.25, 0.363], ["Ni", "2a", 0.75, 0.25, 0], ["As", "2c", 0.25, 0.25, 0.8392], ["N", "2c", 0.25, 0.25, 0.6317]], "relaxed_in": "r²SCAN", "starting_structure": "a guess, made by putting other elements into another crystal's structure, and relaxing or resizing it with learned potentials"}, "values": {"sites": {"Ca": {"Vzz_1e21_V_per_m2": 0.87, "asymmetry": 0.0, "isotope": "43Ca", "quadrupole_coupling_size_MHz": 0.863, "highest_NQR_line_MHz": 0.185}, "Ni": {"Vzz_1e21_V_per_m2": -2.23, "asymmetry": 0.0, "isotope": "61Ni", "quadrupole_coupling_size_MHz": 8.74, "highest_NQR_line_MHz": 4.37}, "As": {"Vzz_1e21_V_per_m2": 2.6, "asymmetry": 0.0, "Vzz_axis": "along c (towards a neighbouring N)", "isotope": "75As", "quadrupole_coupling_size_MHz": 19.5, "highest_NQR_line_MHz": 9.76}, "N": {"Vzz_1e21_V_per_m2": 4.6, "asymmetry": 0.0, "isotope": "14N", "quadrupole_coupling_size_MHz": 2.27, "highest_NQR_line_MHz": 1.71}}}, "ground_state": {"method": "r²SCAN", "program": "our DFT code", "energy_above_hull_meV_per_atom": 0, "magnetic_order": "antiferromagnetic", "kind_of_order_is_decided_in_this_method": false}, "notes_on_the_results": {"notes": ["By Löwdin's projections, As's p orbital along the axis of Vzz holds 0.97 electrons, and the two across it 1.27 each on average. These counts move charge from anions to cations, so they compare only between sites with like neighbours, and to about 0.03 electron. In our tests such counts followed large changes of a gradient, but not always those of about 10%.", "At Ca, Ni and N, a coarser mesh of k-points may change the gradient by up to a quarter, or by 0.04 × 10²¹ V/m² where it is small.", "The remaining notes are on the crystal's structure and ground state.", "The magnetic order is undecided, since the lowest states are too close to rank with confidence. DFT often gives a metal weak moments that the real one lacks, so this one's may not be real.", "Without a U, r²SCAN may turn an insulating nitride with moments into a metal: in our tests HSE06 opened a gap of over 0.3 eV in 12 of 40 such metals."]}, "run_times": {"this_property": ["Our DFT code, r²SCAN single point with electric field gradients, 2 runs (16 atoms, spin-polarised): 23 s (392 k-points) and 30 s (864 k-points) on 16 vCPUs (AMD EPYC).", "Our DFT code, r²SCAN single point (16 atoms, 392 k-points, spin-polarised): 34 s on 16 vCPUs (AMD EPYC).", "Together these used 23 vCPU-minutes."]}}